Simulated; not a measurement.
{"formula": "ZnSiAsP", "space_group": "I2_12_12_1", "property": "point defect", "of": {"defect": "O on P's site"}, "method": {"name": "r²SCAN supercell at one k-point, searched from several starting structures in PBEsol, corrected for its size, and set against HSE06's band edges", "program": "VASP 6.6.1, with our DFT code for the band edges and the permittivity, and pydefect 0.10.1 for the correction"}, "notes": ["Charges from +1 to −1 were calculated, in a supercell of 48 atoms whose images lie 10.2 Å apart. There, at one mean-value k-point, away from Γ, VASP relaxed eleven defect structures with PBEsol, and then, with r²SCAN, the best at each charge that the defect held. A relaxation stops, often at its first step in the second functional, once it is predicted to gain under 4 meV more in the first or 8 meV in the second, and that gain is counted. One that runs out of steps may have up to 50 meV left. The size correction (after Kumagai and Oba) uses a static permittivity of 11.9.", "O₂ is taken as no richer than at 1000 K and 1 bar, and all else is at 0 K.", "Only the nearest neighbours are listed, so longer bonds may be left out.", "The remaining notes are on the crystal's structure and ground state.", "The gap in r²SCAN is typically 20 to 30% too narrow, by our tests."], "caution": "Some of these results are doubtful; see the notes after them.", "values": {"host_band_gap_eV": 1.81, "stable_charges": [1, -1], "further_charges_may_be_stable": true, "transition_levels": [{"charges": "+1/-1", "above_valence_band_eV": 1.32, "below_conduction_band_eV": 0.49}], "formation_energy_with_fermi_level_at_valence_band_top_eV": {"+1": 1.14, "-1": 3.79}, "formation_energy_with_fermi_level_in_mid_gap_eV": 2.05, "growth_for_these_energies": {"favours_the_defect": "most", "chemical_potentials_from_elements_at_0_K_eV": {"O": -4.53, "P": -0.8}, "in_equilibrium_with": ["the phases into which the crystal would decompose, in its place", "elemental Zn", "solid ZnSiP₂ from the Materials Project", "solid SiO₂ from the Materials Project"]}}, "structure": {"cell": {"a": 5.471, "b": 5.509, "c": 10.694}, "sites": [["Zn", "4c", 0, 0.25, 0.1175], ["Si", "4c", 0, 0.25, 0.6213], ["As", "4a", 0.26, 0, 0.25], ["P", "4b", 0.25, 0.5197, 0]], "relaxed_in": "r²SCAN", "starting_structure": "a calculated one from the Materials Project"}, "ground_state": {"method": "r²SCAN", "program": "our DFT code", "energy_above_hull_meV_per_atom": 8, "magnetic_order": "none"}, "notes_on_the_results": {"notes": ["Aligned by the mean electrostatic potential, HSE06's valence-band top lies 0.27 eV below r²SCAN's, and its conduction-band bottom 0.12 eV above r²SCAN's, whose gap is 1.42 eV with the supercell's settings. Unless it is said below, a deep level stays put while those edges move, so its depth changes by that edge's shift.", "The level (+1/−1) is where those two charges cross, but the charge 0 may be stable between them, since the search for a trapped electron found only one that has at most a quarter of its orbital on any one atom, and whose depth this method can't give. The charge of −1 may not be stable at all, since the state at a charge of 0 may lie lower.", "At a charge of +1, it has 2 Si at 1.70 Å, where P had 2 Si at 2.27 Å and 2 Zn at 2.38 Å (of which 2 Zn are now 3.39 to 3.45 Å away), and lies 0.8 Å off the site. At a charge of −1, it has 1 Si at 1.64 Å and 2 Zn at 2.03 to 2.22 Å, where P had 2 Si at 2.27 Å and 2 Zn at 2.38 Å (of which 1 Si is now 2.98 Å away), and lies 0.9 Å off the site, and one Zn atom has moved 0.8 Å towards the defect's site.", "These energies put the crystal 8 meV per atom above its competing phases of other formulas, which is within the functional's error, so it is taken as level with them, which narrows the chemical potentials' range or fixes them.", "These further numbers aren't settled. By r²SCAN's own states, at +1, 0 and −1, (+1/0) lies 0.00 eV inside the conduction band. A carrier in a wide orbital is counted from its band edge there, and moves with it from r²SCAN to HSE06. The energy of an electron in a wide orbital depends on the cell. At its one k-point, the perfect crystal's lowest empty level lies 0.50 eV above the conduction-band bottom. At a charge of 0 the search for a trapped electron found one that is bound by 0.10 eV, but only 14% of it lies on its leading atom. The distortion that traps the electron costs 0.67 eV, so that its light would peak at 1.04 eV."], "on_the_method": {"known_error": "Twenty donors' levels were 0.15 eV from measured ones on average, but the seven deeper than 0.1 eV were 0.4 off and the worst 1.4; formation energies were 0.5 eV off for Schottky and Frenkel pairs, nearly all in halides, and a like calculation of neutral oxygen vacancies was 0.8 eV off."}}, "run_times": {"this_property": ["Our DFT code, r²SCAN single point (8 atoms, 72 k-points): 11 s on 4 vCPUs (Intel Xeon Platinum 8259CL).", "Our DFT code, HSE06 single point with band energies (8 atoms, 5×5×5 k-mesh, bands at 3 k-points): 69 s on 16 vCPUs (AMD EPYC).", "Our DFT code, r²SCAN single point with band energies (8 atoms, 128 k-points, bands at 4 k-points): 10 s on 4 vCPUs (AMD EPYC).", "Our DFT code, r²SCAN DFPT Γ-point phonons, permittivity and Born charges with their ground state (8 atoms, 128 k-points, 432-point k-mesh for the density and further k-points of its own for the field's response): 43 s on 16 vCPUs (AMD EPYC).", "pydefect, finite-size charge corrections, 13 runs: 2 s each on 4 vCPUs, summing to 26 s.", "Its runs, timed or not, include those on the perfect crystal, and any on an element, but not those behind its hull of competing phases."]}}